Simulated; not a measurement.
{"material": "WSe₂ on HfNCl", "family": "stacked monolayers of unlike semiconductors", "design": {"first": "HfNCl", "second": "WSe2"}, "what": "The band offsets of one monolayer on another. The barrier for an electron is the second sheet's conduction edge less the first's, and for a hole the first's valence edge less the second's. Where a sheet's two faces are of different elements, the one named last faces the other sheet. A polar sheet's free structure may be given either way up. No sheet's stability was tested. Structures are Cartesian, in Å.", "method": "Each free sheet is relaxed in r²SCAN+rVV10 within its structure type, after a rough relaxation in PBEsol. Its band edges against the vacuum are HSE06's, with r²SCAN's shift by spin–orbit coupling. A slightly strained common cell, relaxed in r²SCAN+rVV10, adds the dipole that joining makes. It stands for a twisted or incommensurate stack, on which the spacing and binding depend. The sheets' mixing of states and screening of each other are left out, as are excitons, and an alloy is one ordered cell. All is in VASP, without spin polarisation.", "check_against_measurements": {"summary": "No barrier for electrons was scored against a measurement in this family. Five between dichalcogenides of Mo, W or Pt were missed by 0.07 eV on average (Baranowski 2017, Li 2021, Catanzaro 2023, Zhao 2024, Zhang 2025). The one that was found for another sheet, from MoS₂ into BN, is converted from two measurements for holes that disagree (Xing 2020, Huberich 2026), and the calculation is 1.3 eV under their mean. The barrier for holes failed its check, mostly through doubtful measurements that it missed by up to 2.8 eV, as from WSe₂ into SnS₂ (Zribi 2019). It was 0.4 to 0.5 eV too small into BN from three dichalcogenides (Ulstrup 2019, Sushko 2020, Magorrian 2022), and 0.4 too large from MoSe₂ into PbI₂ (Xiao 2020). From WS₂ into GaS it is 0.97 eV, against 0.58 for stoichiometric GaS and 0.92 for a sulphur-poor film (Lu 2021). The least change below is a guess from those misses. No binding energy was checked.", "properties": {"barrier for electrons": {"bar": "unchecked", "least_change_taken_as_resolved": "0.6 eV"}}, "failed": {"barrier for holes": "an error in a change of 1.12 eV, against a bar of 0.35 and 1.07 for predicting no change, mostly through three doubtful measurements among nine"}}, "caution": "Some of these results are doubtful; see the notes after them.", "first": {"name": "HfNCl", "formula": "HfNCl", "structure_type": "like β-ZrNCl", "edges_against_the_facing_vacuum_eV": {"r2SCAN": {"valence": -6.909, "conduction": -4.247}, "HSE06": {"valence": -7.413, "conduction": -4.01}, "HSE06_with_spin_orbit_shift": {"valence": -7.421, "conduction": -4.048}}, "edges_in_this_cell's_zone": ["0.06 Å⁻¹ from Γ", "K"], "gap_eV": 3.373, "least_direct_gap_eV": 3.602, "vacuum_rise_from_far_to_facing_side_eV": -0.0, "before_relaxing": {"symbols": ["Cl", "Hf", "N", "N", "Hf", "Cl"], "cell": [[3.62, 0.0, 0.0], [-1.81, 3.135012, 0.0], [0.0, 0.0, 20.081532]], "positions": [[1.81, 1.045004, 7.0], [0.0, 0.0, 8.740766], [-0.0, 2.090008, 9.190766], [0.0, 0.0, 10.890766], [-0.0, 2.090008, 11.340766], [1.81, 1.045004, 13.081532]]}, "relaxed": {"symbols": ["Cl", "Hf", "N", "N", "Hf", "Cl"], "cell": [[3.563949, 0.0, 0.0], [-1.781974, 3.08647, 0.0], [0.0, 0.0, 20.210818]], "positions": [[1.781974, 1.028823, 7.0], [0.0, -0.0, 8.801975], [0.0, 2.057647, 9.250031], [0.0, -0.0, 10.960787], [0.0, 2.057647, 11.408844], [1.781974, 1.028823, 13.210818]]}}, "second": {"name": "WSe2", "formula": "WSe2", "structure_type": "trigonal prisms, like MoS₂", "edges_against_the_facing_vacuum_eV": {"r2SCAN": {"valence": -5.308, "conduction": -3.622}, "HSE06": {"valence": -5.493, "conduction": -3.472}, "HSE06_with_spin_orbit_shift": {"valence": -5.248, "conduction": -3.527}}, "edges_in_this_cell's_zone": ["K", "K"], "gap_eV": 1.72, "least_direct_gap_eV": 1.72, "vacuum_rise_from_far_to_facing_side_eV": -0.0, "before_relaxing": {"symbols": ["Se", "W", "Se"], "cell": [[3.3667, 0.0, 0.0], [-1.68335, 2.915648, 0.0], [0.0, 0.0, 17.362545]], "positions": [[-0.0, 1.943765, 7.0], [0.0, 0.0, 8.681272], [-0.0, 1.943765, 10.362545]]}, "relaxed": {"symbols": ["Se", "W", "Se"], "cell": [[3.304491, 0.0, 0.0], [-1.652245, 2.861773, 0.0], [0.0, 0.0, 17.333978]], "positions": [[-0.0, 1.907849, 7.0], [-0.0, 0.0, 8.666989], [-0.0, 1.907849, 10.333978]]}}, "alignment": "type II, with electrons in HfNCl and holes in WSe₂, 1.13 eV apart", "barriers_from_first_into_second_eV": {"electron": 0.592, "hole": -2.244}, "stack": {"principal_strains": [[0.026, 0.026], [-0.0241, -0.0241]], "spacing_A": 3.521, "rigid_binding_meV_per_A2": 14.81, "rise_of_second_sheet_by_the_dipole_eV": 0.071, "before_relaxing": {"symbols": ["Cl", "Hf", "N", "N", "Hf", "Cl", "Cl", "Hf", "N", "N", "Hf", "Cl", "Cl", "Hf", "N", "N", "Hf", "Cl", "Cl", "Hf", "N", "N", "Hf", "Cl", "Cl", "Hf", "N", "N", "Hf", "Cl", "Cl", "Hf", "N", "N", "Hf", "Cl", "Cl", "Hf", "N", "N", "Hf", "Cl", "Se", "W", "Se", "Se", "W", "Se", "Se", "W", "Se", "Se", "W", "Se", "Se", "W", "Se", "Se", "W", "Se", "Se", "W", "Se", "Se", "W", "Se", "Se", "W", "Se"], "cell": [[9.674426, 0.0, 0.0], [-4.837214, 8.3783, 0.0], [0.0, 0.0, 26.820796]], "positions": [[4.837213, 2.792766, 7.0], [6.219274, 1.1969, 8.801975], [4.146182, 0.797933, 9.250031], [6.219274, 1.1969, 10.960787], [4.146182, 0.797933, 11.408844], [4.837213, 2.792766, 13.210818], [4.146182, 6.383466, 7.0], [5.528243, 4.7876, 8.801975], [3.455151, 4.388633, 9.250031], [5.528243, 4.7876, 10.960787], [3.455151, 4.388633, 11.408844], [4.146182, 6.383466, 13.210818], [1.382061, 3.989666, 7.0], [2.764121, 2.3938, 8.801975], [0.69103, 1.994833, 9.250031], [2.764121, 2.3938, 10.960787], [0.69103, 1.994833, 11.408844], [1.382061, 3.989666, 13.210818], [8.292365, 1.595866, 7.0], [0.0, 0.0, 8.801975], [2.764121, 7.979333, 9.250031], [0.0, 0.0, 10.960787], [2.764121, 7.979333, 11.408844], [8.292365, 1.595866, 13.210818], [0.69103, 7.580366, 7.0], [2.073091, 5.9845, 8.801975], [-1e-06, 5.585533, 9.250031], [2.073091, 5.9845, 10.960787], [-1e-06, 5.585533, 11.408844], [0.69103, 7.580366, 13.210818], [-2.073091, 5.186566, 7.0], [-0.691031, 3.5907, 8.801975], [6.910304, 3.191733, 9.250031], [-0.691031, 3.5907, 10.960787], [6.910304, 3.191733, 11.408844], [-2.073091, 5.186566, 13.210818], [2.073092, 0.398966, 7.0], [-1.382062, 7.1814, 8.801975], [-3.455153, 6.782433, 9.250031], [-1.382062, 7.1814, 10.960787], [-3.455153, 6.782433, 11.408844], [2.073092, 0.398966, 13.210818], [-1.302404, 4.824611, 19.820796], [-2.914809, 5.755533, 18.153807], [-1.302404, 4.824611, 16.486818], [1.922404, 4.824611, 19.820796], [0.309999, 5.755533, 18.153807], [1.922404, 4.824611, 16.486818], [5.147213, 4.824611, 19.820796], [3.534808, 5.755533, 18.153807], [5.147213, 4.824611, 16.486818], [0.31, 2.031844, 19.820796], [-1.302405, 2.962767, 18.153807], [0.31, 2.031844, 16.486818], [3.534809, 2.031844, 19.820796], [1.922404, 2.962767, 18.153807], [3.534809, 2.031844, 16.486818], [6.759618, 2.031844, 19.820796], [5.147213, 2.962767, 18.153807], [6.759618, 2.031844, 16.486818], [-2.914809, 7.617378, 19.820796], [0.31, 0.17, 18.153807], [-2.914809, 7.617378, 16.486818], [0.31, 7.617378, 19.820796], [3.534809, 0.17, 18.153807], [0.31, 7.617378, 16.486818], [3.534808, 7.617378, 19.820796], [6.759617, 0.17, 18.153807], [3.534808, 7.617378, 16.486818]]}, "relaxed": {"symbols": ["Cl", "Hf", "N", "N", "Hf", "Cl", "Cl", "Hf", "N", "N", "Hf", "Cl", "Cl", "Hf", "N", "N", "Hf", "Cl", "Cl", "Hf", "N", "N", "Hf", "Cl", "Cl", "Hf", "N", "N", "Hf", "Cl", "Cl", "Hf", "N", "N", "Hf", "Cl", "Cl", "Hf", "N", "N", "Hf", "Cl", "Se", "W", "Se", "Se", "W", "Se", "Se", "W", "Se", "Se", "W", "Se", "Se", "W", "Se", "Se", "W", "Se", "Se", "W", "Se", "Se", "W", "Se", "Se", "W", "Se"], "cell": [[9.674426, 0.0, 0.0], [-4.837214, 8.3783, 0.0], [0.0, 0.0, 26.993911]], "positions": [[4.837073, 2.792655, 7.000194], [6.219278, 1.19728, 8.768987], [4.14599, 0.797769, 9.188574], [6.21921, 1.197943, 10.886922], [4.146019, 0.798632, 11.305057], [4.840849, 2.794294, 13.079167], [4.146161, 6.381998, 7.000409], [5.527985, 4.787346, 8.768684], [3.455102, 4.38872, 9.188365], [5.527608, 4.787029, 10.88599], [3.455819, 4.388508, 11.306056], [4.14505, 6.380043, 13.077289], [1.382709, 3.990444, 7.000003], [2.764104, 2.394085, 8.769043], [0.690602, 1.994803, 9.189811], [2.765231, 2.39452, 10.886997], [0.691286, 1.995202, 11.307486], [1.378772, 3.98249, 13.073809], [8.29056, 1.596317, 7.000466], [3e-06, 4.4e-05, 8.770717], [2.764106, 7.978968, 9.189571], [-9.9e-05, -0.000352, 10.889563], [2.763779, 7.97922, 11.306344], [8.293944, 1.596199, 13.078672], [0.689659, 7.580581, 7.000002], [2.073379, 5.984205, 8.769307], [-3.5e-05, 5.585545, 9.189007], [2.073722, 5.983103, 10.887206], [-7e-05, 5.585332, 11.304454], [0.695974, 7.580417, 13.064582], [-2.072793, 5.18552, 7.0], [-0.691396, 3.590439, 8.769609], [6.910344, 3.19165, 9.188536], [-0.692151, 3.590862, 10.887715], [6.909523, 3.191664, 11.30618], [-2.080924, 5.190616, 13.07202], [2.074293, 0.399702, 7.000488], [-1.382325, 7.181516, 8.769341], [-3.455148, 6.782529, 9.18932], [-1.382463, 7.181821, 10.887267], [-3.455344, 6.78154, 11.30658], [2.074459, 0.403593, 13.075144], [-1.3028, 4.822463, 19.992087], [-2.914278, 5.753868, 18.292974], [-1.296824, 4.822839, 16.600174], [1.925515, 4.824263, 19.992752], [0.31122, 5.755628, 18.298931], [1.923807, 4.830506, 16.597929], [5.14731, 4.822861, 19.989548], [3.537176, 5.757551, 18.292936], [5.148473, 4.824279, 16.590359], [0.31044, 2.031592, 19.990102], [-1.30111, 2.960483, 18.291312], [0.312358, 2.031812, 16.591604], [3.534177, 2.033197, 19.98978], [1.922458, 2.963663, 18.291274], [3.531113, 2.030238, 16.592379], [6.757923, 2.033932, 19.989272], [5.145795, 2.962101, 18.289558], [6.757872, 2.031764, 16.592235], [-2.916108, 7.615925, 19.992377], [0.311938, 0.170116, 18.291301], [-2.914187, 7.613365, 16.595583], [0.309818, 7.619438, 19.993911], [3.532017, 0.170332, 18.294966], [0.306121, 7.616563, 16.605225], [3.535897, 7.618551, 19.990599], [6.759767, 0.171065, 18.294585], [3.533424, 7.620698, 16.593077]]}}, "notes_on_the_results": {"warnings": ["One barrier is too near zero for this method to settle the type of alignment."]}, "run_times": ["r²SCAN+rVV10 relaxation of a free sheet in VASP, on 9×9 k-points (6 atoms): 499 s on 16 vCPUs (AMD EPYC).", "r²SCAN and HSE06 bands of a free sheet in VASP, on 18×18 k-points, 2 runs (3 to 6 atoms): 209 to 1,221 s each on 16 vCPUs (AMD EPYC, Intel Xeon).", "r²SCAN bands of a free sheet with spin–orbit coupling in VASP, on 36×36 k-points, 2 runs (3 to 6 atoms): 380 to 575 s each on 16 vCPUs (AMD EPYC).", "r²SCAN+rVV10 relaxation of a free sheet in VASP, on 10×10 k-points (3 atoms): 314 s on 16 vCPUs (Intel Xeon).", "r²SCAN+rVV10 search for the stack's spacing in VASP, on 3×3 k-points (69 atoms): 2,759 s on 16 vCPUs (AMD EPYC).", "r²SCAN+rVV10 relaxation of the stack in VASP, on 3×3 k-points (69 atoms): 3,419 s on 16 vCPUs (AMD EPYC).", "r²SCAN+rVV10 energy and dipole of the stack in VASP, on 3×3 k-points (69 atoms): 968 s on 16 vCPUs (AMD EPYC).", "r²SCAN+rVV10 energy and dipole of the stack's lower sheet in VASP, on 3×3 k-points (42 atoms): 1,484 s on 16 vCPUs (AMD EPYC).", "r²SCAN+rVV10 energy and dipole of the stack's upper sheet in VASP, on 3×3 k-points (27 atoms): 821 s on 16 vCPUs (AMD EPYC)."]}